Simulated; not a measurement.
{"formula": "SiO2", "space_group": "Fm-3m", "property": "electric field gradients and quadrupole couplings", "method": {"name": "r²SCAN", "program": "dft", "known_error": "In our tests on 74 crystals, 83 quadrupole couplings of various elements lay typically 10% from the measured ones, and within 25% four times in five, though small ones can be far off."}, "notes": ["The gradients are for atoms at rest. Vzz is the tensor's principal value of largest size. A coupling is the size of eQVzz/h, for the isotope's tabulated quadrupole moment Q (Stone, IAEA, INDC(NDS)-0833, 2021). A site's number counts its element's sites in the structure's order.", "The remaining notes are on the crystal's structure and ground state.", "The gap in r²SCAN is typically 20 to 30% too narrow, by our tests."], "caution": "The crystal's structure or ground state is in some doubt; see the notes after the results.", "structure": {"cell": {"a": 13.583}, "sites": [["Si", "8c", 0.25, 0.25, 0.25], ["Si", "32f", 0.1142, 0.1142, 0.1142], ["O", "32f", 0.1819, 0.1819, 0.1819], ["O", "48h", 0, 0.1375, 0.1375]], "relaxed_in": "r²SCAN", "starting_structure": "a calculated one from the Alexandria database"}, "values": {"sites": {"Si1": {"Vzz_1e21_V_per_m2": 0.0}, "Si2": {"Vzz_1e21_V_per_m2": -0.66, "asymmetry": 0.0}, "O1": {"Vzz_1e21_V_per_m2": 10.3, "asymmetry": 0.0, "Vzz_axis": "along ⟨111⟩ (towards a neighbouring Si)", "isotope": "17O", "quadrupole_coupling_size_MHz": 6.35, "highest_NQR_line_MHz": 1.9}, "O2": {"Vzz_1e21_V_per_m2": 9.22, "asymmetry": 0.23, "Vzz_axis": "along ⟨100⟩", "isotope": "17O", "quadrupole_coupling_size_MHz": 5.71, "highest_NQR_line_MHz": 1.69}}}, "ground_state": {"method": "r²SCAN", "program": "dft", "energy_above_hull_meV_per_atom": 25, "magnetic_order": "none"}, "notes_on_the_results": {"notes": ["By Löwdin's projections, O1's p orbital along the axis of Vzz holds 1.60 electrons, and the two across it 1.83 each on average; O2's p orbital along the axis of Vzz holds 1.60 electrons, and the two across it 1.82 each on average. These counts move charge from anions to cations, so they compare only between sites with like neighbours, and to about 0.03 electron. In our tests such counts followed large changes of a gradient, but not always those of about 10%.", "The remaining notes are on the crystal's structure and ground state.", "The crystal lies 25 meV per atom above another structure of this formula, a measured one (COD 9005017) in space group P3_221."]}, "run_times": {"this_property": ["r²SCAN single point with electric field gradients (30 atoms, 4×4×4 k-mesh): 16 s on 4 vCPUs (Intel Xeon).", "r²SCAN single point (30 atoms, 4×4×4 k-mesh): 23 s on 4 vCPUs (Intel Xeon).", "Together these used 2.6 vCPU-minutes."]}}